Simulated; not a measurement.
{"formula": "Rb2AgYbCl6", "space_group": "Fm-3m", "property": "effective masses", "method": {"name": "r²SCAN+rVV10 without spin–orbit coupling or phonons, as the bare bands' conductivity masses, averaged over each edge's carriers at 300 K", "program": "The DFT code and BoltzTraP2 26.3.1"}, "notes": ["The distance to the next band is the least at one k-point, among the states within 0.1 eV of the edge.", "The masses are averaged over magnetic domains.", "Spin–orbit coupling on its heavy atoms can change the masses markedly.", "The moments are held in their order, which a real crystal may have lost at 300 K. Another order, even of nearly the same energy, can halve or double a heavy mass.", "The remaining notes are on the crystal's structure and ground state.", "r²SCAN binds trivalent Yb too weakly, by about 0.6 eV for each Yb atom beyond its usual error, and divalent YbCl₂ by 0.4, in our tests against measurement. It also puts Yb's filled 4f levels too high, which narrows the gap of a compound of divalent Yb or closes it.", "Beside the open 4f shell of trivalent Ce, Eu or Yb, the gap in r²SCAN+rVV10 usually opens at the 4f levels, and was 4 to 8 times too narrow in our tests on five oxides.", "r²SCAN+rVV10 can choose the wrong magnetic order, or give one to a crystal that really has none."], "caution": "Some of these results are doubtful; see the notes after them.", "values": {"electron_mass_mₑ": 6.4, "electron_density_of_states_mass_mₑ": 5.4, "effective_density_of_conduction_states_at_300_K_per_cm3": 3.2e+20, "distance_to_the_next_conduction_band_of_its_spin_eV": 4.11, "hole_mass_mₑ": 1.1, "hole_density_of_states_mass_mₑ": 5.6, "effective_density_of_valence_states_at_300_K_per_cm3": 3.3e+20, "distance_to_the_next_valence_band_of_its_spin_eV": 0.0}, "structure": {"cell": {"a": 10.454}, "sites": [["Rb", "8c", 0.25, 0.25, 0.25], ["Ag", "4a", 0, 0, 0], ["Yb", "4b", 0.5, 0.5, 0.5], ["Cl", "24e", 0.2532, 0, 0]], "relaxed_in": "r²SCAN+rVV10", "starting_structure": "a guess, made by putting other elements into another crystal's structure, and relaxing or resizing it with learned potentials"}, "ground_state": {"method": "r²SCAN+rVV10", "program": "dft", "energy_above_hull_meV_per_atom": 0, "magnetic_order": "antiferromagnetic"}, "notes_on_the_results": {"notes": ["The gap of these bands, 0.14 eV, is well under HSE06's, 2.55, so their edges may be other states than the real ones, or have other shapes.", "The magnetic cell is twice as large as the crystal's primitive cell. That folds the bands, so the next band can be the same one, brought from another wavevector.", "The remaining notes are on the crystal's structure and ground state.", "A distortion to a lower symmetry strains the crystal by up to 0.5% and shifts atoms by up to 0.02 Å, which is averaged out in the structure that is given."], "on_the_method": {"known_error": "We have no test on magnets or on bands as narrow as its electrons', whose masses depend strongly on the functional, and whose real carriers often hop as small polarons."}}, "run_times": {"this_property": ["r²SCAN+rVV10 single point with band energies, 6 runs (20 atoms, 64 k-points, spin-polarised): from 30 s (bands at 16 k-points) to 3.0 min (bands at 320 k-points) on 16 vCPUs (Intel Xeon), summing to 9.4 min.", "BoltzTraP2, band interpolation and Boltzmann transport (20 atoms, 10 bands, 610 irreducible k-points): 9 s on 4 vCPUs (AMD EPYC).", "Together these used 2.5 vCPU-hours."]}}